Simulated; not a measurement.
{"formula": "LaY5Al3", "space_group": "P-62m", "property": "electric field gradients and quadrupole couplings", "method": {"name": "r²SCAN", "program": "dft", "known_error": "In our tests on 74 crystals, none a known magnet or with a U, 83 quadrupole couplings lay typically 10% from the measured ones, but small ones can be far off, and in four salts with nearly degenerate d orbitals Fe's Mössbauer splittings were mostly 1.6 to 3 times too large."}, "notes": ["The gradients are for atoms at rest. Vzz is the tensor's principal value of largest size. A coupling is the size of eQVzz/h, for the isotope's tabulated quadrupole moment Q (Stone, IAEA, INDC(NDS)-0833, 2021). A site's number counts its element's sites in the structure's order.", "The gradients are those of the magnetic state, whose order, uneven filling of the orbitals or slight distortion can give a site a gradient or an asymmetry that the structure's symmetry forbids. Where it makes a site's atoms differ, the largest is given. An NQR line leaves out the hyperfine field of that order, which would split it."], "caution": "Some of these results are doubtful; see the notes after them.", "values": {"sites": {"La": {"Vzz_1e21_V_per_m2": 10.0, "asymmetry": 0.0, "isotope": "139La", "quadrupole_coupling_size_MHz": 50.0, "highest_NQR_line_MHz": 10.7}, "Y1": {"Vzz_1e21_V_per_m2": -2.03, "asymmetry": 0.15}, "Y2": {"Vzz_1e21_V_per_m2": -4.4, "asymmetry": 0.56}, "Y3": {"Vzz_1e21_V_per_m2": -1.33, "asymmetry": 0.0}, "Al1": {"Vzz_1e21_V_per_m2": -0.89, "asymmetry": 0.66, "Vzz_axis": "at right angles to c (towards a neighbouring Y)", "isotope": "27Al", "quadrupole_coupling_size_MHz": 3.15, "highest_NQR_line_MHz": 0.882}, "Al2": {"Vzz_1e21_V_per_m2": -0.61, "asymmetry": 0.7, "Vzz_axis": "at right angles to c", "isotope": "27Al", "quadrupole_coupling_size_MHz": 2.15, "highest_NQR_line_MHz": 0.598}}}, "structure": {"cell": {"a": 9.18, "c": 6.723}, "sites": [["La", "2e", 0, 0, 0.2235], ["Y", "3f", 0.3398, 0, 0], ["Y", "3g", 0.6847, 0, 0.5], ["Y", "4h", "1/3", "2/3", 0.2581], ["Al", "3f", 0.6653, 0, 0], ["Al", "3g", 0.3549, 0, 0.5]], "relaxed_in": "r²SCAN", "starting_structure": "a calculated one from the Alexandria database"}, "ground_state": {"method": "r²SCAN", "program": "dft", "energy_above_hull_meV_per_atom": 25, "magnetic_order": "ferromagnetic", "kind_of_order_is_decided_in_this_method": false}, "notes_on_the_results": {"notes": ["By Löwdin's projections, Al1's p orbital along the axis of Vzz holds 0.85 electrons, and the two across it 0.87 each on average; Al2's p orbital along the axis of Vzz holds 0.91 electrons, and the two across it 0.86 each on average. These counts move charge from anions to cations, so they compare only between sites with like neighbours, and to about 0.03 electron. In our tests an imbalance of under 0.2 electron followed the gradient poorly.", "At La, Y1, Y2 and Y3, a coarser mesh of k-points may change the gradient by up to a quarter, or by 0.04 × 10²¹ V/m² where it is small.", "The remaining notes are on the crystal's structure and ground state.", "The crystal's relaxation began in space group P6_3/mcm with 18 atoms in the primitive cell, and didn't keep that symmetry.", "The magnetic order is undecided, since the lowest states are too close to rank with confidence. DFT often gives a metal weak moments that the real one lacks, so this one's may not be real."]}, "run_times": {"this_property": ["r²SCAN single point with electric field gradients, 2 runs (36 atoms, spin-polarised): 2.6 min (75 k-points) and 3.1 min (144 k-points) on 16 vCPUs (AMD EPYC).", "r²SCAN single point (36 atoms, 144 k-points, spin-polarised): 3.9 min on 16 vCPUs (AMD EPYC).", "Together these used 2.6 vCPU-hours."]}}